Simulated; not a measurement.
{"step": "Mo(N(CH3)2)2* + H* → Mo(N(CH3)2)* + HN(CH3)2*", "face": "hexagonal MoSi₂(10-11)", "about": "Part of a network of reactions for the thermal atomic layer deposition of MoSi2 on itself. The slab was cut from the crystal at rev-vdW-DF2's lattice (a = 4.612, c = 6.600 Å), and is 6.8 Å thick, with its lowest 45% of atoms held and Si outermost. In rev-vdW-DF2 it had the lowest surface energy, by only 0.7%, of 24 endings of 6 low-index faces that aren't polar, each in its smallest cell, at chemical potentials midway between those of the film's equilibria with its two neighbouring solids. In rev-vdW-DF2's tests of this slab with Cl, CO and an adatom, a finer k-mesh than the energies' moved an energy of adsorption by up to 0.02 eV (1.5%), a wider cell (where the site was the same) by 0.02 eV (1.3%), and more held layers by 0.03 eV (2.0%), where the percentages are of those energies' mean size. The solid MoSi2 of a cycle's reactions is the usual form, against which this one's static energy is +0.028 eV an atom in rev-vdW-DF2. The film is taken to be this form of the crystal, though it may grow in another, or be amorphous.", "method": "Plane-wave PAW DFT in our DFT code. rev-vdW-DF2 made the structures and vibrations, from starts that learned potentials proposed, and r²SCAN+rVV10, optB88-vdW and RPBE are single points on those structures. optB88-vdW is close kin to rev-vdW-DF2, so their agreement shows little, and RPBE has no dispersion, so it binds large fragments too weakly. A star marks what is adsorbed. Each fragment is alone in its cell on a clean face, where a film that grows is crowded and rough. Energies are electronic, with no zero-point energy unless they say so. The slab is Mo18Si42, with its lowest 27 atoms held, in a cell of 1.07 nm² by 25 Å, with a dipole correction. Its k-mesh is 2×2 shifted for structures and 3×3 for energies, which are extrapolated from a Gaussian smearing of 0.2 eV. Each energy had a search for lower electronic states. rev-vdW-DF2's also tested for a magnet, and the other methods have spin only where it found one. Wavenumbers are with the slab held still, so by the reduced mass the stretch of a bond to one of its atoms is too low, by up to about half where that atom is much the lighter. Reactants and products are each at their lowest found, and apart, from runs that aren't among those timed here. Atoms count as bonded within 1.22 times the sum of their covalent radii plus 0.1 Å, and hollows of different stacking aren't told apart.", "search": "The learned potential PET-MAD began 18 scans and 40 guesses with the bonds half made, and refined the lowest, which it also tried at 24 other places. Another learned potential climbed from 32 copies of the lowest tops. DFT tried 3 of the lowest paths, and a lower one may exist. Moves between sites and conformers are taken to be faster than the step. One calculator jumped between all these structures, which is the likely cause of any warning on its trajectory's energy.", "known_errors": ["Against 15 barriers of small molecules on Ru, Rh, Ir and NiAl, derived from measurements (three are those of functionals that match molecular beams, one of them RPBE), the mean absolute error was 0.41 eV (46% of the mean size) in rev-vdW-DF2, 0.50 (55%) in r²SCAN+rVV10, 0.35 (39%) in optB88-vdW and 0.16 (18%) in RPBE. On average rev-vdW-DF2 put the 7 from the gas 0.56 eV (77%) too low, the 5 splittings on the surface 0.29 eV (31%) too low and the 3 recombinations 0.28 eV (22%) too high. In rev-vdW-DF2, 29 differences between them of over 0.2 eV (0.87 on average) were 58% off, and 86% had the right sign. So rev-vdW-DF2 missed our pass mark (0.2 eV and 25%, with differences under 50% off and 85% right in sign). RPBE met it. Trends between faces are barely tested. No measured case had a halogen, a precursor or a large ligand, or was on Mo or a silicide.", "In all 26 whole reactions that were checked against tabulated enthalpies (of metal halides, carbonyls and RuO₄), all four methods put the way from the gaseous precursor to the film too far uphill, by a mean 1.6 to 1.9 eV a molecule (47% to 57% of the mean size). Their spread doesn't show this error, and how it's shared among the steps is unknown.", "A random 162 steps were searched again on PET-MAD alone, about three times as hard and from another seed. In rev-vdW-DF2 its top was over 0.1 eV lower (about 14% of a typical barrier) in 24, and that much higher in 11. Only 10 of the lower ones were converged saddles that lead to the products, and those were at most 0.5 eV lower.", "As a test of the program alone, VASP made r²SCAN+rVV10 single points on the same structures for 1099 steps of smaller fragments without spin. Its barriers differed from our DFT code's by a mean 0.004 eV (0.6% of their mean size), and by at most 0.03."], "outcome": "The top is a saddle that was converged on DFT's forces, with a negative curvature along its mode. DFT relaxations from its two sides gave the structures before and after it. Those could stop at 0.05 eV/Å, so either may be a shelf and no true minimum.", "top_above_the_reactants_eV": {"r²SCAN+rVV10": 1.76, "optB88-vdW": 1.62, "RPBE": 1.34}, "reaction_energy_eV": {"rev-vdW-DF2": 0.02, "r²SCAN+rVV10": -0.06, "optB88-vdW": 0.05, "RPBE": -0.42, "range": "0.47 eV, 342% of their mean size (0.11 eV without RPBE)", "signs": "differ"}, "rates": {"about": "By transition-state theory, at kT/h over the highest in free energy of the top and the two sides, with no tunnelling, diffusion or count of equivalent paths. Where two fragments meet, a constant is per site, and is to be multiplied by both coverages. The adsorbate's atoms vibrate harmonically on a rigid slab, with imaginary modes and those under 50 cm⁻¹ raised to that, which understates the entropy of what is loosely bound.", "°C": [200, 300, 400], "forward": {"rev-vdW-DF2_zero_point_change_to_the_top_eV": -0.11, "rev-vdW-DF2_prefactor_over_the_top_at_300_°C_per_s": "6.8e+13", "log10_rate_constant_per_s": {"rev-vdW-DF2": [-2.5, 0.5, 2.5], "r²SCAN+rVV10": [-3.8, -0.7, 1.6], "optB88-vdW": [-2.4, 0.5, 2.6], "RPBE": [0.6, 3.0, 4.7], "range": [4.4, 3.7, 3.1], "range_without_RPBE": [1.4, 1.2, 1.0]}}, "backward": {"rev-vdW-DF2_zero_point_change_to_the_top_eV": -0.26, "rev-vdW-DF2_prefactor_over_the_top_at_300_°C_per_s": "7.3e+12", "log10_rate_constant_per_s": {"rev-vdW-DF2": [-1.6, 1.0, 2.8], "r²SCAN+rVV10": [-3.8, -0.9, 1.3], "optB88-vdW": [-1.2, 1.3, 3.1], "RPBE": [-3.2, -0.3, 1.7], "range": [2.6, 2.2, 1.8], "range_without_RPBE": [2.6, 2.2, 1.8]}}}, "in_rev-vdW-DF2": {"apart": {"Mo(N(CH3)2)2*": "Mo to 2 Mo and 3 Si; N to 1 Si", "H*": "H to 1 Mo and 1 Si", "Mo(N(CH3)2)*": "Mo to 1 Mo and 3 Si", "HN(CH3)2*": "N to 1 Si"}, "along_the_path": {"before": {"eV_against_the_top_on_the_structures_mesh": -1.2, "parting_Mo1–N6_Å": 2.31, "forming_N6–H20_Å": 3.46, "bonded": "Mo to 1 Mo and 4 Si; N to 1 Si; H to 1 Mo and 1 Si"}, "top": {"eV_against_the_top_on_the_structures_mesh": 0.0, "parting_Mo1–N6_Å": 3.74, "forming_N6–H20_Å": 1.61, "bonded": "Mo to 1 Mo and 4 Si; N to 1 Si; H to 1 Si"}, "after": {"eV_against_the_top_on_the_structures_mesh": -1.08, "parting_Mo1–N6_Å": 3.81, "forming_N6–H20_Å": 1.04, "bonded": "Mo to 1 Mo and 4 Si; N to 1 Si"}}, "at_the_top": {"bonds_to_the_slab_Å": {"Mo1–Si(s)": [2.45, 2.49, 2.55, 2.59], "Mo1–Mo(s)": [2.63], "N6–Si(s)": [1.9], "H20–Si(s)": [1.9]}, "own_bonds_Å": {"C2–N6": 1.47, "N6–C7": 1.47, "Mo1–N15": 1.95, "C11–N15": 1.45, "N15–C16": 1.45}, "bader_charge_e": -0.36, "bader_charges_e": {"Mo1": 0.61, "C2": 0.3, "N6": -1.25, "C7": 0.3, "C11": 0.33, "N15": -1.07, "C16": 0.33}, "work_function_eV": {"clean": 5.07, "with_it": 3.84}, "d_band_centre_of_the_bonded_atoms_when_clean_eV": -0.28, "largest_move_of_a_slab_atom_Å": 0.42, "wavenumbers_cm-1": "1180i 37 46 63 95 104 124 140 159 178 205 210 215 227 256 258 268 274 318 353 484 543 688 883 922 946 1021 1031 1047 1067 1096 1115 1119 1151 1197 1228 1380 1383 1403 1405 1409 1412 1421 1423 1427 1430 1441 1448 2869 2870 2874 2899 2918 2923 2947 2954 2958 2982 2988 3016", "structure_Å": "Mo1 0.00 0.00 0.82; C2 -2.16 -3.93 2.40; H3 -3.11 -4.30 2.82; H4 -1.70 -4.74 1.82; H5 -1.49 -3.68 3.25; N6 -2.41 -2.76 1.56; C7 -3.00 -1.68 2.36; H8 -2.28 -1.26 3.09; H9 -3.87 -2.08 2.91; H10 -3.35 -0.86 1.71; C11 -0.65 1.76 3.21; H12 0.17 2.34 3.68; H13 -1.09 2.36 2.39; H14 -1.43 1.59 3.97; N15 -0.17 0.49 2.70; C16 0.50 -0.35 3.67; H17 0.89 -1.26 3.18; H18 -0.21 -0.67 4.47; H19 1.34 0.18 4.15; H20 -3.49 -2.93 0.38; Mo(s) 0.16 1.09 -1.58; Si(s) 1.15 -1.34 -0.93; Si(s) -2.06 -0.13 -0.51; Si(s) -1.03 -2.32 0.33; Si(s) 2.28 0.88 0.07; Si(s) -5.01 -3.55 -0.58"}}, "run_times": ["a search for a fragment's poses with the learned potential PET-MAD (79 atoms): 819 s on 16 vCPUs (AMD EPYC).", "a search for a step's saddles with the learned potential PET-MAD (80 atoms): 1,827 s on 16 vCPUs (AMD EPYC).", "rev-vdW-DF2 search for a saddle and its ends in our DFT code, with the learned potential PET-MAD choosing the steps, 2 runs (80 atoms): 442 to 2,208 s each on 16 vCPUs (AMD EPYC, Intel Xeon).", "rev-vdW-DF2 relaxation of a slab in our DFT code (60 atoms): 35 s on 16 vCPUs (Intel Xeon).", "rev-vdW-DF2 single point on a slab in our DFT code, with a search for lower electronic states, 3 runs (60 to 80 atoms): 21 to 437 s each on 16 vCPUs (AMD EPYC, Intel Xeon).", "r²SCAN+rVV10 single point on a slab in our DFT code, with a search for lower electronic states, 2 runs (60 to 80 atoms): 94 to 118 s each on 16 vCPUs (AMD EPYC, Intel Xeon).", "optB88-vdW single point on a slab in our DFT code, with a search for lower electronic states, 2 runs (60 to 80 atoms): 38 to 71 s each on 16 vCPUs (AMD EPYC, Intel Xeon).", "RPBE single point on a slab in our DFT code, with a search for lower electronic states, 2 runs (60 to 80 atoms): 33 to 55 s each on 16 vCPUs (Intel Xeon).", "searches for saddles and their ends with a learned potential, and not DFT (80 atoms): 26 s on one shared H100.", "rev-vdW-DF2 force constants of an adsorbate by finite differences in our DFT code, 4 runs (80 atoms): 364 to 644 s each on 16 vCPUs (Intel Xeon)."]}